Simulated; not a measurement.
{"film": "amorphous In–Ga oxide (In:Ga = 3:1)", "defect": "one added H", "method": "Plane-wave PAW DFT in VASP 6.6.1, with the potentials In_d, Ga_d_GW, Zn, O and H, at 450 eV, in a periodic amorphous cell of about 72 metal atoms, made self-consistent at the one k-point (¼, ¼, ¼). Each run begins with a rough one in PBEsol, which in a charged cell gives a BRMIX warning, as it starts from neutral atoms. Every run is a single point at a structure that r²SCAN relaxed in our DFT code, in a cell that a learned potential had quenched. A defect's structure is a minimum from a search about one site. It needn't be the lowest there, nor its charge the stable one. The cell has one defect for about 100 O, and a uniform background cancels any charge. Its O are matched to the perfect film's by the least movement, which also names any vacant site, and a distance from the defect is from the nearest of that site and its H. The O K edge is the absorption of X-rays by one O's 1s electron, in the dipole approximation, as the mean of three polarisations. The cell is made self-consistent, without spin, with a whole 1s electron or half of one taken from that O and from the cell, in the meta-GGA r²SCAN or LAK. With that density held, the empty levels are found at four special k-points. A line's energy is its level, plus the cost in total energy of the whole hole in the same functional, plus one constant for each method, which puts crystalline ZnO's highest peak at 537.6 eV, the median of seven published spectra, which span 1.1 eV. Lines are Gaussians, 1 eV wide at half height, and there are no vibrations or excitations of a second electron. Everything is for 528 to 548 eV. The edge is where the cross-section first reaches 0.25 Mb, the mean energy is weighted by it, and a peak is a maximum that stands out by 3% of the highest. An initial-state shift is the depth of r²SCAN's 1s level with no hole, less the mean in the perfect cell. For that, the levels of the half of the atoms that lie furthest from the defect are aligned with the perfect cell's. The O is the hydroxyl's, or at a vacancy the one within 4 Å whose level the vacancy changes most, up or down. It's compared with the O at the same site of the perfect film. A film's spectrum would be the mean over all its O. The initial-state shifts aren't corrected for the charged defect's periodic images or background. In, Ga and Zn count as bonded to O within 2.65, 2.35 and 2.5 Å, and to H within 2.45, 2.2 and 2.25, and H to O within 1.3.", "film's_making": "The film is modelled by 8 cubic, periodic and stoichiometric cells of 180 atoms, with no surface and no hydrogen of their own. A learned potential cooled each from a melt, at 10 K/ps from 1,900 to 700 K, at no pressure. r²SCAN relaxed the cells to zero pressure, though a cube keeps a shear stress of about 1 GPa, and aged them: it put a vacancy (neutral, and +2) or a proton at each O, or a hydride beside each metal atom, relaxed, undid that and relaxed again, and kept any form that was over 0.04 eV lower with no O–O or metal–metal bond. A wider search can still find lower ones. A sputtered or ALD film isn't made so, and its structure may differ.", "known_errors": "At three sites in r²SCAN with a whole hole, a 3×3×3 mesh in place of the four k-points changed the cross-section by 1% on average, and moved the edge and peaks by at most 0.1 eV, though a faint peak can come or go. No larger cell was tried, and no second code has repeated a spectrum.", "lab_check": "Six measured peaks of crystalline β-Ga₂O₃, In₂O₃ and Mg(OH)₂ were compared with our nearest ones. On the scale that we had fixed beforehand, from the highest peaks of ZnO and MgO, r²SCAN's with a whole hole were 1.0 eV off on average, or 30% of the peaks' spacing, which misses our bar of 15%. That matched different peaks of MgO, so after seeing the spectra we set the scale here on ZnO alone. On it the miss is 0.5 eV (15%) with a whole hole in either functional, which is no fresh test. Half a hole does as well on the oxides, but gives no separate first peak in the hydroxide. The heights weren't checked, and we found no measured spectrum of a film like these or of a defect.", "series": "O K edges: added H atoms in amorphous In–Ga oxide (In:Ga = 3:1)", "cell": {"name": "cell 4, site 122", "atoms_with_no_defect": "In54 Ga18 O108", "side_Å": 13.26, "film's_density_g/cm³": 6.51}, "charge": "+1", "hydrogen_is": "a hydroxyl", "atoms_within_4_Å_of_the_defect_or_described_below,_by_their_numbers_in_this_cell,_xyz_in_Å": "H 180: 0.00 0.00 0.00; O 169: -0.33 -0.94 -0.10; O 154: 0.29 1.64 0.17; In 45: -1.55 -0.66 -1.83; In 7: -1.09 -1.42 2.02; In 14: 1.29 -2.06 -1.23; O 136: 2.33 -0.32 -1.50; O 163: -1.96 0.48 1.96; O 150: 0.68 -0.18 2.73; O 74: -0.37 0.84 -2.72; In 31: 1.68 1.51 1.82; In 37: -1.49 2.40 1.13; Ga 59: 0.87 2.95 -1.00; O 109: -3.27 0.06 -0.92; O 152: 2.72 -2.36 0.31; O 162: 3.44 0.89 0.74; O 99: -0.41 -2.50 -2.60; O 178: 0.36 -2.94 2.17; Ga 62: 3.70 -0.81 -0.09; O 75: -0.03 2.49 2.87; O 122: -2.69 2.70 -0.57; In 8: 1.86 0.64 -3.31; Ga 71: -3.71 -1.38 0.02; O 82: 2.25 2.45 -2.17", "about_this_form": ["The film doesn't go back once this defect is undone, so its changes include a lasting rearrangement."], "O": "atom 169", "is": "a hydroxyl's O", "neighbours_(and_how_many_O_each_metal_has)": "In at 2.13 Å (6 O), In at 2.27 Å (6 O), In at 2.30 Å (6 O); H at 1.003 Å", "from_the_defect_Å": 1.0, "in_the_perfect_film": "In at 2.03 Å (5 O), In at 2.10 Å (6 O), In at 2.10 Å (6 O)", "moved_from_there_Å": 0.37, "initial-state_shift_in_r²SCAN_eV": 1.05, "of_which_the_change_from_the_perfect_film_eV": 1.7, "absorption_in_the_perfect_film": {"cross-section_in_Mb_at_every_0.5_eV_from_528_eV": {"r²SCAN, whole hole": "0.00 0.00 0.00 0.01 0.03 0.07 0.16 0.26 0.43 0.63 0.79 0.77 0.67 0.65 0.64 0.67 0.71 0.74 0.86 0.96 0.92 0.84 0.71 0.59 0.55 0.53 0.47 0.41 0.35 0.29 0.25 0.23 0.24 0.24 0.25 0.25 0.24 0.25 0.25 0.26 0.26", "r²SCAN, half a hole": "0.00 0.00 0.01 0.02 0.06 0.12 0.17 0.25 0.41 0.64 0.79 0.74 0.72 0.69 0.66 0.71 0.74 0.79 0.96 1.09 1.14 1.08 0.95 0.86 0.80 0.73 0.64 0.55 0.46 0.36 0.30 0.29 0.29 0.29 0.29 0.28 0.28 0.27 0.27 0.28 0.28", "LAK, whole hole": "0.00 0.00 0.00 0.01 0.03 0.08 0.16 0.26 0.42 0.60 0.77 0.76 0.68 0.67 0.67 0.67 0.70 0.73 0.85 0.93 0.88 0.79 0.67 0.56 0.52 0.51 0.47 0.41 0.35 0.29 0.25 0.23 0.23 0.23 0.24 0.24 0.23 0.24 0.25 0.25 0.26"}, "peaks_in_eV_(and_Mb)": {"r²SCAN, whole hole": "533.2 (0.81), 537.5 (0.96)", "r²SCAN, half a hole": "533.0 (0.80), 538.0 (1.14)", "LAK, whole hole": "533.2 (0.79), 537.5 (0.93)"}, "edge_eV": {"r²SCAN, whole hole": 531.44, "r²SCAN, half a hole": 531.48, "LAK, whole hole": 531.44}, "mean_energy_eV": {"r²SCAN, whole hole": 537.99, "r²SCAN, half a hole": 538.22, "LAK, whole hole": 537.95}}, "absorption_with_the_defect": {"cross-section_in_Mb_at_every_0.5_eV_from_528_eV": {"r²SCAN, whole hole": "0.00 0.00 0.00 0.00 0.00 0.00 0.00 0.01 0.03 0.08 0.17 0.25 0.36 0.60 0.87 0.92 0.77 0.71 0.69 0.86 1.06 1.20 1.39 1.52 1.41 1.11 0.82 0.62 0.49 0.39 0.31 0.30 0.30 0.28 0.26 0.23 0.19 0.18 0.19 0.20 0.22", "r²SCAN, half a hole": "0.00 0.00 0.00 0.00 0.00 0.00 0.00 0.02 0.05 0.12 0.17 0.22 0.36 0.61 0.86 0.84 0.73 0.60 0.53 0.60 0.65 0.79 1.07 1.36 1.55 1.62 1.58 1.39 1.07 0.70 0.53 0.49 0.45 0.41 0.36 0.28 0.23 0.23 0.24 0.25 0.26", "LAK, whole hole": "0.00 0.00 0.00 0.00 0.00 0.00 0.00 0.00 0.02 0.07 0.15 0.22 0.32 0.52 0.81 0.97 0.86 0.77 0.72 0.84 1.06 1.20 1.34 1.44 1.35 1.08 0.80 0.60 0.48 0.40 0.32 0.29 0.30 0.29 0.27 0.24 0.20 0.17 0.18 0.20 0.21"}, "peaks_in_eV_(and_Mb)": {"r²SCAN, whole hole": "535.3 (0.94), 539.5 (1.52)", "r²SCAN, half a hole": "535.2 (0.89), 540.6 (1.62)", "LAK, whole hole": "535.5 (0.97), 539.5 (1.44)"}, "edge_eV": {"r²SCAN, whole hole": 533.51, "r²SCAN, half a hole": 533.65, "LAK, whole hole": 533.7}, "mean_energy_eV": {"r²SCAN, whole hole": 539.15, "r²SCAN, half a hole": 539.81, "LAK, whole hole": 539.17}}, "change_from_the_perfect_film_eV": {"edge": {"r²SCAN, whole hole": 2.07, "r²SCAN, half a hole": 2.17, "LAK, whole hole": 2.25}, "mean energy": {"r²SCAN, whole hole": 1.16, "r²SCAN, half a hole": 1.59, "LAK, whole hole": 1.22}}, "run_times": ["r²SCAN ground state, with core levels and field gradients, in VASP, 2 runs (180 to 181 atoms): 423 to 552 s each on 16 vCPUs (AMD EPYC).", "r²SCAN single point with a core hole, and its absorption at that density, in VASP, 2 runs (180 to 181 atoms): 2,459 to 3,102 s each on 16 vCPUs (AMD EPYC).", "r²SCAN single point with half a core hole, and its absorption at that density, in VASP, 2 runs (180 to 181 atoms): 1,834 to 2,692 s each on 16 vCPUs (AMD EPYC, Intel Xeon).", "LAK single point with a core hole, and its absorption at that density, in VASP, 2 runs (180 to 181 atoms): 2,274 to 2,678 s each on 16 vCPUs (AMD EPYC, Intel Xeon).", "LAK ground state, with core levels and field gradients, in VASP, 2 runs (180 to 181 atoms): 952 to 1,227 s each on 16 vCPUs (AMD EPYC)."]}